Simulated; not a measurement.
{"formula": "CrB4", "space_group": "Immm", "property": "Raman spectrum", "method": {"name": "harmonic modes at Γ, from force constants by perturbation theory in r²SCAN", "program": "The DFT code, with our own scripts for the modes and their symmetries", "known_error": "In our tests on 8 metals, half of 23 measured Raman lines were met within 2.1%, but three were 13 to 15% off."}, "notes": ["Only a few kinds of bond are examined in naming a mode's motion, so it may also stretch others.", "The lines' areas aren't calculated.", "The k-points can move a metal's low modes far: in our tests a denser mesh raised one by half in one metal, and made a large imaginary one real in another.", "Wavevectors q are in the reciprocal axes of the conventional cell.", "The remaining notes are on the crystal's structure and ground state.", "A real form can lie above another if it is made at high pressure or temperature. DFT can also misrank two forms, as r²SCAN puts rutile above anatase, and hcp Co above bcc.", "r²SCAN puts the magnetic metals Cr, Fe and Co too low in energy beside many of their compounds, so one that has been made can seem unstable, most of all where that element is among its competing phases."], "caution": "Some of these results are doubtful; see the notes after them.", "structure": {"cell": {"a": 2.85, "b": 4.731, "c": 5.46}, "sites": [["Cr", "2a", 0, 0, 0], ["B", "8l", 0, 0.1961, 0.3422]], "relaxed_in": "r²SCAN", "starting_structure": "a calculated one from the Materials Project"}, "values": {"lines_allowed_by_symmetry": 6, "strongest_line_cm-1": null, "strongest_line_percent_of_area": null, "strongest_line_efficiency_1e-9_per_cm_per_sr": null, "total_efficiency_1e-9_per_cm_per_sr": null, "lines": [{"frequency_cm-1": 495, "symmetry": "B3g", "kinetic_energy_and_motion": "B 100%"}, {"frequency_cm-1": 635, "symmetry": "B1g", "kinetic_energy_and_motion": "B 100%; stretches B–B"}, {"frequency_cm-1": 698, "symmetry": "Ag", "kinetic_energy_and_motion": "B 100%; stretches B–B"}, {"frequency_cm-1": 716, "symmetry": "B2g", "kinetic_energy_and_motion": "B 100%; stretches B–B"}, {"frequency_cm-1": 721, "symmetry": "B3g", "kinetic_energy_and_motion": "B 100%"}, {"frequency_cm-1": 957, "symmetry": "Ag", "kinetic_energy_and_motion": "B 100%; stretches B–B"}], "optical_modes_by_where_symmetry_allows_them": {"Raman": "2Ag + B1g + B2g + 2B3g", "infrared": "2B1u + 2B2u + B3u", "neither Raman nor infrared": "Au"}}, "ground_state": {"method": "r²SCAN", "program": "dft", "energy_above_hull_meV_per_atom": 9, "magnetic_order": "none"}, "notes_on_the_results": {"notes": ["In r²SCAN the crystal has no gap, so any laser would be in resonance.", "Its harmonic spectrum, by frozen waves, has a mode of 158i cm⁻¹ at the zone-boundary point q = (0, 0, 1), so the crystal may distort at 0 K, and all of this is for the undistorted structure.", "The remaining notes are on the crystal's structure and ground state.", "The crystal lies 9 meV per atom above another structure of this formula, one from the Materials Project in space group Pnnm."]}, "run_times": {"this_property": ["r²SCAN DFPT Γ-point phonons with their ground state (5 atoms, 2,592 k-points): 1.7 min on 16 vCPUs (AMD EPYC)."]}}